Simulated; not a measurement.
{"guest": "Cl", "face": "Ir(100)", "about": "Cl in place of Ir, from the face inwards. That bears on whether it gathers at the face of a growing film of Ir, or is buried in it. The real clean face rebuilds into a denser layer, for which this cell has no room.", "method": "Plane-wave PAW DFT in VASP 6.6.1, with its usual datasets at 450 eV. rev-vdW-DF2 made the structures, from the proposals of the learned potential PET-MAD. RPBE, BEEF-vdW and r²SCAN+rVV10 are single points on those, with all lengths scaled to each one's own lattice. The face is an ideal one, in a small cell with no other defect, and energies are electronic unless they say otherwise. The slab is Ir48, 9.6 Å thick with its lowest 16 atoms held, in a cell of 0.60 nm² by 23.2 Å. Its k-mesh is 3×3 for structures and 5×5 for energies, which are extrapolated from a Gaussian smearing of 0.2 eV, and have a dipole correction. The slab's runs have no spin, and each state was tested for a magnet from one start in rev-vdW-DF2. Against rev-vdW-DF2's, lengths are +0.7% in RPBE, +0.6% in BEEF-vdW, -0.4% in r²SCAN+rVV10. The guest is counted from HCl less ½ H2, in the gas, and the atom that it replaces from solid Ir.", "search": "One Ir atom was replaced in each of 3 of its planes. At each site, PET-MAD relaxed 32 starts up to 1.5 Å off the site, and DFT the lowest one or two that stayed within 2.4 Å of it and left the other atoms on theirs. Any structure in which whole planes of the film had slid was set aside, even if lower, since these values are for the unfaulted film. The guest may be lower between the atoms, on top of the face, or where a neighbour has filled the site, none of which is sought here, and nor is any barrier.", "known_errors": ["Our check against measurements, mostly quoted ones, had only lone atoms in pure metals, with no halogen and only two on a lattice site. It added the interstitials' zero-point energies. For the deepest H's energy against the enthalpy of solution in the bulk, in 14 cases (H), rev-vdW-DF2 was off by a mean 0.11 eV (24% of their mean size), and by 21% in the changes between them, which met our mark. The first figure is 42% in RPBE, 52% in BEEF-vdW and 23% in r²SCAN+rVV10. For the face's state against the deepest, beside the enthalpy of segregation, in 15 cases (C, S, Si and H), rev-vdW-DF2 was off by a mean 0.29 eV (23% of their mean size), and by 56% in the changes between them, which missed our mark. The first figure is 25% in RPBE, 25% in BEEF-vdW and 30% in r²SCAN+rVV10. Those on a lattice site were off by 0.70 eV (50%) and 0.75 eV (79%), against measurements that we had marked beforehand as weak.", "In random samples, the differences between a case's states and tops moved by a mean 0.01 eV (1% of their mean size) and at most 0.10 eV, in 174 cases, with two more k-points each way in rev-vdW-DF2. Lone atoms' formation energies then moved by a mean 0.01 eV (1% of their mean size) and at most 0.14 eV, in 171 cases. The Bader charges' grid wasn't tested.", "Our DFT code, a second code with its own datasets, differed on the energies between states and tops by a mean 0.02 eV (1% of their mean size) and at most 0.14 eV, in 122 cases, and in r²SCAN+rVV10 by a mean 0.02 eV (1% of their mean size) and at most 0.15 eV, in 122 cases. It didn't repeat the formation energies.", "On lattice sites, a larger slab moved those differences in rev-vdW-DF2 by a mean 0.11 eV (13% of their mean size) and at most 0.53 eV, in 18 cases, and the formation energies by a mean 0.09 eV (5% of their mean size) and at most 0.59 eV, in 20 cases.", "Between the atoms, a larger slab moved those differences in rev-vdW-DF2 by a mean 0.08 eV (4% of their mean size) and at most 0.37 eV, in 9 cases, and the formation energies by a mean 0.05 eV (4% of their mean size) and at most 0.20 eV, in 9 cases.", "With three times the starts, on the same potential, 1 of 119 states and 1 of 15 tops were new or over 0.05 eV lower."], "sites": [{"site_under_the_outermost_atoms_Å": 0.0, "outcome": "No minimum was found with the guest on that site. DFT's starts ended 2 with the guest over 2.4 Å from the site."}, {"site_under_the_outermost_atoms_Å": 1.8, "the_guest_lies": "in the site", "formation_energy_eV": {"rev-vdW-DF2": 5.06, "RPBE": 5.66, "BEEF-vdW": 5.26, "r²SCAN+rVV10": 5.4, "range": "0.60 eV, 11% of their mean size", "signs": "agree"}, "energy_over_that_at_3.8_Å_eV": {"rev-vdW-DF2": 0.2, "RPBE": 0.2, "BEEF-vdW": 0.18, "r²SCAN+rVV10": 0.17, "range": "0.03 eV, 16% of their mean size", "signs": "agree"}, "in_rev-vdW-DF2": {"move_off_the_site_Å": 0.6, "height_over_the_clean_face's_outermost_atoms_Å": -2.18, "nearest_neighbours_Å": {"Ir": [2.34, 2.34, 2.38, 2.8, 2.8, 2.83, 2.83, 2.85, 2.85]}, "bader_charge_e": -0.24, "largest_move_of_a_film_atom_Å": 0.13, "it_and_its_neighbours_Å": "Cl 0.00 0.00 -2.18; Ir -0.39 -1.65 -3.79; Ir 1.65 0.39 -3.79; Ir 1.65 -1.65 -1.72; Ir 1.61 0.38 0.07; Ir -0.38 -1.61 0.07; Ir -2.31 0.35 -3.77; Ir -0.35 2.31 -3.77; Ir -2.31 -1.62 -1.79; Ir 1.62 2.31 -1.79"}}, {"site_under_the_outermost_atoms_Å": 3.8, "the_guest_lies": "in the site", "formation_energy_eV": {"rev-vdW-DF2": 4.86, "RPBE": 5.46, "BEEF-vdW": 5.08, "r²SCAN+rVV10": 5.23, "range": "0.60 eV, 12% of their mean size", "signs": "agree"}, "in_rev-vdW-DF2": {"move_off_the_site_Å": 0.52, "height_over_the_clean_face's_outermost_atoms_Å": -3.44, "nearest_neighbours_Å": {"Ir": [2.41, 2.42, 2.42, 2.81, 2.81, 2.84, 2.84, 2.85, 2.85]}, "bader_charge_e": -0.27, "largest_move_of_a_film_atom_Å": 0.1, "it_and_its_neighbours_Å": "Cl 0.00 0.00 -3.44; Ir -1.69 1.69 -3.79; Ir 0.32 1.69 -1.75; Ir -1.69 -0.32 -1.75; Ir 0.30 -2.25 -1.78; Ir 2.25 -0.30 -1.78; Ir 2.27 1.68 -3.77; Ir -1.68 -2.27 -3.77; Ir 0.30 1.67 -5.74; Ir -1.67 -0.30 -5.73"}}], "doubts": ["Some of these results are doubtful; see the notes after them."], "notes_on_the_results": {"doubts": ["The state at 1.8 Å isn't the lowest that was found. A structure with the guest over 2.4 Å from the site lies 4.54 eV lower, in rev-vdW-DF2 on the structures' mesh, and such structures weren't sought for themselves."]}, "run_times": ["rev-vdW-DF2 single points on a crystal at several volumes in VASP (1 atoms): 359 s on 16 vCPUs (AMD EPYC).", "RPBE single points on a crystal at several volumes in VASP (1 atoms): 35 s on 16 vCPUs (AMD EPYC).", "BEEF-vdW single points on a crystal at several volumes in VASP (1 atoms): 226 s on 16 vCPUs (Intel Xeon).", "r²SCAN+rVV10 single points on a crystal at several volumes in VASP (1 atoms): 80 s on 16 vCPUs (AMD EPYC).", "a search with the learned potential PET-MAD, 4 runs (48 atoms): 39 to 123 s each on 16 vCPUs (AMD EPYC, Intel Xeon).", "rev-vdW-DF2 relaxation of a slab in VASP, with the learned potential PET-MAD choosing the steps, 9 runs (48 atoms): 438 to 1,361 s each on 16 vCPUs (AMD EPYC, Intel Xeon).", "rev-vdW-DF2 single point on a slab in VASP, with Bader's charges by critic2, 4 runs (48 atoms): 352 to 659 s each on 16 vCPUs (AMD EPYC, Intel Xeon).", "RPBE, BEEF-vdW and r²SCAN+rVV10 single points on a slab in VASP, 3 runs (48 atoms): 1,954 to 3,548 s each on 16 vCPUs (AMD EPYC).", "rev-vdW-DF2 test for spin in VASP, 3 runs (48 atoms): 813 to 1,022 s each on 16 vCPUs (AMD EPYC).", "rev-vdW-DF2 relaxation of a molecule, and its single points in four functionals, in VASP, 2 runs (2 atoms): 132 to 182 s each on 16 vCPUs (AMD EPYC)."]}